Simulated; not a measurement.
{"formula": "Sr3CaPd", "space_group": "C2/m", "property": "relaxed structure and formation energy", "method": {"name": "r²SCAN", "program": "dft", "known_error": "On alloys and other crystals with few anions or none in our tests, it missed measured formation enthalpies by 0.05 eV per atom and volumes by 1.5% on average. Its competing phases and elements may have used any of our builds. Put on one zero, their energies agreed within 0.13 meV per atom in nine of ten, but about one magnetic run in fifty ended in another state."}, "notes": ["A learned potential took the relaxation's first steps, and DFT finished it. No distortion of lower symmetry was looked for, except any that an order of spins or orbitals brings, so the crystal may be unstable against one.", "The hull is built from a list of measured and predicted phases of these elements, in the same method. Most of those were relaxed by a learned potential and then loosely by DFT, which in a few left the potential's cell as it was.", "In our tests the cohesive energies of 22 transition metals missed by 0.4 eV per atom on average, and a compound carries its elements' errors in proportion.", "The states at the Fermi level are averaged over about 0.1 eV.", "A label such as Sr1 counts that element's sites, in the structure's order.", "The formation energy is relative to fcc Sr (ferromagnetic in r²SCAN, unlike the real metal; the moments lower that metal by about 8 meV per Sr atom), fcc Ca and fcc Pd (ferromagnetic in r²SCAN, unlike the real metal; the moments lower that metal by about 10 meV per Pd atom)."], "structure": {"cell": {"a": 14.765, "b": 8.456, "c": 7.374, "beta": 109.84}, "sites": [["Sr", "2a", 0, 0, 0], ["Sr", "2b", 0, 0.5, 0], ["Sr", "4h", 0, 0.2396, 0.5], ["Sr", "4i", 0.2507, 0, 0.5051], ["Ca", "4e", 0.25, 0.25, 0], ["Pd", "4i", 0.1355, 0, 0.7696]], "relaxed_in": "r²SCAN", "before_relaxation": {"source": "a calculated one from the Open Quantum Materials Database", "space_group": "C2/m", "cell": {"a": 14.661, "b": 8.403, "c": 7.333, "beta": 109.63}, "sites": [["Sr", "2a", 0, 0, 0], ["Sr", "2b", 0, 0.5, 0], ["Sr", "4h", 0, 0.2422, 0.5], ["Sr", "4i", 0.2518, 0, 0.5009], ["Ca", "4e", 0.25, 0.25, 0], ["Pd", "4i", 0.1359, 0, 0.7667]]}}, "values": {"formation_energy_eV_per_atom": -0.286, "energy_above_hull_meV_per_atom": 29, "cohesive_energy_eV_per_atom": 2.6, "band_gap_eV": 0.0, "states_at_fermi_level_per_eV_per_atom": 0.62, "unenhanced_sommerfeld_coefficient_mJ_per_K2_per_mol_of_atoms": 1.47, "density_g_per_cm3": 3.14, "volume_Å3_per_atom": 43.3, "magnetic_order": "none", "dimensions_of_bonding": 3, "is_polar": false, "nearest_neighbours_Å": {"Ca–Pd": 2.87, "Sr–Pd": 2.99, "Sr–Sr": 4.05}, "neighbours": {"Sr1": "2 Pd at 3.03 Å (180° apart) and 8 Sr (4 at 4.21, 2 at 4.23 and 2 at 4.27 Å)", "Sr2": "8 Sr (2 at 4.21, 2 at 4.23 and 4 at 4.29 Å) and 4 Ca at 4.25 Å [cuboctahedron]", "Sr3": "2 Pd at 3.06 Å (97° apart), 10 Sr at 4.05 to 4.40 Å and 2 Ca at 4.24 Å", "Sr4": "1 Pd at 2.99 Å, 8 Sr at 4.21 to 4.30 Å and 4 Ca (2 at 4.22 and 2 at 4.28 Å)", "Ca": "2 Pd at 2.87 Å (180° apart), 10 Sr at 4.22 to 4.28 Å and 2 Ca at 4.23 Å", "Pd": "2 Ca at 2.87 Å and 4 Sr (1 at 2.99, 1 at 3.03 and 2 at 3.06 Å)"}, "lowest_mixture_of_other_formulas": [{"formula": "Sr6Pd", "space_group": "Pnma", "share_of_atoms": 0.5, "formation_energy_eV_per_atom": -0.217, "structure_is_from": "Alexandria"}, {"formula": "Ca7Pd3", "space_group": "Pnma", "share_of_atoms": 0.286, "formation_energy_eV_per_atom": -0.503, "structure_is_by_analogy": true}, {"formula": "Sr4Pd", "space_group": "I4/mmm", "share_of_atoms": 0.214, "formation_energy_eV_per_atom": -0.294, "structure_is_from": "OQMD"}], "energy_above_that_mixture_meV_per_atom": 29}, "notes_on_the_results": {"notes": ["Another structure of this formula, one from Alexandria in space group Cm, lies 6 meV per atom above the crystal.", "No moments survive from a start with parallel spins."]}, "run_times": {"relaxation_and_ground_state": ["The learned potential PET-MAD, first guess at the structure, which DFT may not use (10 atoms): 14 s on 4 vCPUs (AMD EPYC).", "r²SCAN single point, 2 runs (10 atoms): 23 s (96 k-points, light settings) and 51 s (24 k-points, spin-polarised) on 4 vCPUs (Intel Xeon).", "r²SCAN single point (10 atoms, 96 k-points, spin-polarised, light settings): 24 s on 16 vCPUs (Intel Xeon).", "r²SCAN relaxation, 2 runs (10 atoms): 25 s (100 k-points, 5 steps) and 30 s (216 k-points, 3 steps) on 16 vCPUs (Intel Xeon).", "r²SCAN single point with band energies (10 atoms, 120 k-points, bands at 150 k-points): 8 s on 16 vCPUs (AMD EPYC).", "Together these used 29 vCPU-minutes."]}}